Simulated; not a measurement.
{"formula": "Ba2ErBiO6", "space_group": "C2/m", "property": "band gap", "method": {"name": "HSE06, without phonons or spin–orbit coupling, but for the values that name the coupling", "program": "our DFT code", "known_error": "In our tests on six semiconductors with 4f electrons in the core, HSE06's gap was narrower than the measured one, mostly an edge of absorption, by 0.35 eV on average and by up to 0.6."}, "notes": ["Real 4f levels can lie within the gap, and absorb light below it.", "Coordinates of k are in the reciprocal axes of the conventional cell.", "The remaining notes are on the crystal's structure and ground state.", "Er is calculated as trivalent, with its 4f electrons held in the core, so their moment and levels are left out. Its PAW file is pslibrary's, regenerated with an added f projector that was set by agreement with VASP.", "The ground state's values with spin–orbit coupling are our DFT code's without it, plus the changes that VASP finds in r²SCAN, since our DFT code can't add it with our PAW files that hold 4f electrons in the core."], "values": {"band_gap_eV": 3.66, "gap_type": "indirect, but nearly direct", "valence_top_at": "zone-boundary point k = (0.5, 0.5, −0.5)", "conduction_bottom_at": "Γ", "least_direct_gap_eV": 3.69, "least_direct_gap_at": "Γ", "band_gap_with_spin_orbit_eV": 3.68, "least_direct_gap_with_spin_orbit_eV": 3.71}, "structure": {"cell": {"a": 10.467, "b": 6.043, "c": 6.07, "beta": 125.38}, "sites": [["Ba", "4i", 0.2496, 0, 0.7478], ["Er", "2a", 0, 0, 0], ["Bi", "2d", 0, 0.5, 0.5], ["O", "4i", 0.2562, 0, 0.2102], ["O", "8j", 0.024, 0.2554, 0.2807]], "relaxed_in": "r²SCAN", "starting_structure": "a calculated one, made by putting other elements into a structure from the Materials Project or the Crystallography Open Database and relaxing it with the learned potential PET-OMat"}, "ground_state": {"method": "r²SCAN", "program": "our DFT code", "energy_above_hull_meV_per_atom": 0, "band_gap_eV": 2.66, "band_gap_with_spin_orbit_eV": 2.68, "magnetic_order_without_4f_moments": "none"}, "notes_on_the_results": {"notes": ["The gap with spin–orbit coupling is HSE06's, plus the 0.02 eV that the coupling adds to the gap in VASP's r²SCAN on this structure. That is only an estimate. The least direct gap with it is estimated in the same way. The coupling can't be added in our DFT code, since our PAW files with 4f electrons in the core are only scalar-relativistic."]}, "run_times": {"this_property": ["Our DFT code, HSE06 single point with band energies (10 atoms, 4×4×4 k-mesh, bands at 1 k-point): 33 s on 16 vCPUs (Intel Xeon 6975P-C)."]}}